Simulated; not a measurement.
{"material": "amorphous SiO₂/largely crystalline HfO₂ with an oxide layer of 75% Li and 25% Al", "family": "dipole layers between amorphous silica and largely crystalline hafnia", "design": {"dopant": "Al", "codopant": "Li", "share": 75}, "added_cations_1e14_per_cm2": {"Al": 1.81, "Li": 5.44}, "method": "Learned potentials made this structure. NEP89 quenched the two films, and PET-MAD relaxed them, and then, with every mass set to 25 u, melted the middle of the stack at 5000 K, held it at 3200 K for 4.5 ps, cooled it to 1400 K in 9 ps and then to 100 K, and relaxed it. r²SCAN at 500 eV (PAW, Γ point, dipole correction) then relaxed it for up to 12 steps, towards 0.12 eV/Å. Atoms tagged 0 stayed where the potentials put them, and those tagged 2 moved as one body. The undoped stacks' and crystalline oxides' values were calculated beforehand in the DFT code, with the same PAW files. A threshold shift is the vacuum step of a blank, which is the same stack with a layer of HfO₂, less this stack's.", "check_against_measurements": "This method missed its check: for six elements, differences between mean shifts were 0.32 V off, where 0.25 was allowed and predicting no change gives 0.44. That supports a large change's direction, and not its size. The other quantities are unchecked. Measured with Al alone, in other stacks: +40 mV for each 10¹⁴/cm² (Suarez-Segovia et al., IEEE Electron Device Letters), and +0.12 V for 0.56 nm of its oxide (Zheng et al., IEEE Transactions on Electron Devices, 2022). No measured shift was compared for Li.", "limits": "There is no silicon channel, gate metal or fixed charge, and the layer was put at the interface by hand. The potentials have no explicit long-range electrostatics. PET-MAD's energies favour large dipoles more than r²SCAN's do, so it probably exaggerates differences between layers. The slab's free faces can set its gap. The melt's height is fixed by an assumed volume for each oxide, which the added thickness mostly repeats.", "note": "This is one small glass. Its step scatters from glass to glass by 0.6 to 1.2 V, depending on the layer, so only the mean of many is a prediction. A state's shares are as the DFT code divides it among the atoms, and another division would give other shares.", "zero_of_the_shifts": "The blank only adds HfO₂ to HfO₂, which should shift nothing, yet its vacuum step lies 0.26 ± 0.05 V from that of the stack with no layer, for an unknown cause. So the zero of these shifts is unsure by about that much, and those from the blank were mostly more negative than the measured ones.", "threshold_shift_of_all_cells_V": {"mean": -0.633, "standard_error": 0.081, "cells": 126, "mean_from_the_stack_with_no_layer": -0.372}, "r2SCAN": {"vacuum_step_hafnia_less_silica_eV": -0.684, "slab_gap_eV": 3.905, "highest_filled_state_shares": {"O": 0.95, "Si": 0.02, "Hf": 0.02, "Li": 0.0, "Al": 0.02}, "lowest_empty_state_shares": {"O": 0.39, "Si": 0.0, "Hf": 0.61, "Li": 0.0, "Al": 0.0}, "threshold_shift_V": -0.267, "largest_force_left_eV_per_angstrom": 0.112, "dopants": {"Al": {"effective_coordination_number": 3.8, "oxygen_bond_angstrom": 1.757, "share_of_its_oxygens_on_Si": 0.5, "share_of_its_oxygens_on_Hf": 0.5}, "Li": {"effective_coordination_number": 2.62, "oxygen_bond_angstrom": 1.958, "share_of_its_oxygens_on_Si": 0.65, "share_of_its_oxygens_on_Hf": 0.47}}, "Si_O_Si_bridges": 44, "oxygens_on_one_Si": 9, "O_O_bonds": 0}, "structure_from_the_learned_potentials": {"cell_angstrom": [10.5, 10.5, 28.0], "elements": "O O O O Si O O Si O O O Si O O Si O O Si O O O O O O O O O O Si O Si O Si O O Si O Si O O O O Si O Si O O Si O O Si Si Si O O Si O O O O O Si Si O Si Si O Si Si Si O O O O O O O O O O Hf Hf Hf Hf Hf O Hf O O Hf Hf O O O O O O O O Hf O O O Hf Hf O Hf O O Hf Hf O Hf O O Hf O O O O O O Hf O O Hf Hf Hf O O Hf Hf Hf O Hf O O O O O O O O O Li Li O O Li O O Al Li Al Li Li O O", "tags": "01000010101100001000110010110110011101110110101010101000111111100011011021212121222121112212122222112212122111122221211112211211211122221111122111111111111111", "positions_angstrom": [[1.927, 1.31, 7.869], [6.303, 8.895, 14.755], [3.949, 4.829, 6.098], [0.362, 1.265, 5.748], [1.901, 1.433, 6.236], [4.692, 8.739, 5.613], [6.728, 5.48, 13.327], [2.369, 4.428, 6.227], [1.381, 1.278, 12.242], [0.579, 6.617, 7.671], [2.041, 4.837, 14.544], [7.433, 4.774, 12.043], [9.398, 4.539, 7.448], [5.057, 4.369, 8.298], [8.849, 8.543, 6.293], [2.846, 0.21, 5.721], [2.812, 10.193, 15.204], [0.757, 1.27, 8.985], [10.086, 7.746, 5.572], [2.122, 8.178, 6.092], [7.865, 0.072, 16.726], [8.032, 9.277, 10.328], [7.41, 8.107, 5.66], [7.438, 3.297, 8.674], [5.237, 2.721, 10.297], [5.612, 6.641, 6.907], [0.882, 9.016, 12.661], [4.991, 10.415, 9.921], [5.364, 5.053, 6.867], [0.565, 3.847, 12.528], [4.273, 2.76, 11.631], [6.166, 9.104, 7.732], [8.04, 3.655, 7.197], [2.815, 3.337, 11.226], [10.471, 5.13, 9.758], [8.755, 8.142, 9.445], [9.86, 1.13, 8.18], [10.314, 8.056, 13.464], [7.372, 10.406, 12.729], [0.676, 2.511, 10.055], [2.357, 2.89, 5.674], [8.853, 8.204, 12.648], [8.51, 9.616, 11.885], [6.804, 4.389, 6.386], [1.336, 2.781, 11.562], [1.598, 4.3, 7.683], [10.111, 7.634, 10.277], [5.981, 8.136, 6.424], [5.034, 9.346, 12.426], [1.528, 5.65, 5.473], [4.194, 10.249, 11.358], [9.491, 1.085, 6.593], [6.076, 3.783, 9.461], [8.904, 10.156, 6.142], [3.611, 9.394, 7.919], [0.962, 7.053, 6.154], [4.107, 1.208, 12.005], [0.828, 10.422, 9.901], [9.727, 0.162, 11.836], [2.695, 9.673, 11.199], [6.533, 4.876, 10.631], [6.007, 9.956, 13.581], [9.433, 6.136, 10.47], [8.875, 8.168, 7.867], [4.966, 9.235, 8.81], [0.256, 5.11, 8.187], [8.05, 6.657, 9.676], [0.584, 4.876, 13.886], [3.306, 9.262, 6.32], [1.041, 10.286, 11.564], [4.716, 7.874, 9.628], [8.444, 2.309, 6.373], [2.66, 6.498, 22.465], [2.691, 8.027, 18.729], [2.656, 1.249, 22.468], [4.873, 0.484, 16.689], [6.158, 8.938, 22.524], [1.212, 3.077, 17.302], [4.405, 1.288, 20.514], [7.892, 5.103, 16.984], [9.659, 5.127, 20.994], [4.408, 2.542, 22.098], [0.909, 7.79, 22.096], [9.874, 4.292, 16.967], [7.907, 7.791, 22.095], [0.606, 0.21, 16.727], [1.024, 6.776, 18.415], [9.645, 7.835, 18.462], [7.907, 1.291, 20.513], [0.908, 2.54, 22.096], [0.704, 1.425, 18.262], [2.659, 8.939, 22.527], [0.229, 6.481, 13.474], [0.91, 4.012, 20.708], [0.904, 1.29, 20.512], [2.659, 3.69, 22.525], [9.657, 6.495, 22.466], [7.905, 6.54, 20.511], [0.948, 5.536, 16.853], [2.611, 9.408, 17.05], [6.156, 6.497, 22.466], [9.658, 3.686, 22.519], [2.684, 5.473, 18.872], [2.661, 10.377, 20.999], [9.662, 9.116, 16.858], [6.158, 1.248, 22.468], [6.158, 5.127, 20.995], [7.514, 3.25, 12.6], [9.715, 5.324, 18.84], [7.929, 6.656, 18.34], [4.611, 1.463, 18.42], [7.908, 9.264, 20.708], [6.158, 10.377, 20.998], [9.659, 8.935, 22.519], [6.159, 3.689, 22.522], [7.937, 1.168, 18.422], [4.406, 6.538, 20.509], [4.327, 8.328, 16.848], [4.4, 5.497, 16.704], [4.104, 3.203, 17.744], [6.19, 7.813, 18.462], [4.408, 4.012, 20.708], [4.408, 7.789, 22.096], [2.669, 0.454, 18.572], [4.813, 3.58, 12.863], [7.909, 2.542, 22.096], [6.212, 9.146, 16.902], [5.935, 4.202, 17.195], [4.408, 9.262, 20.709], [3.269, 2.567, 15.341], [2.7, 4.166, 16.339], [4.306, 6.797, 18.373], [9.66, 10.377, 20.996], [0.912, 9.263, 20.709], [2.659, 5.126, 20.995], [7.908, 4.013, 20.707], [6.173, 0.009, 18.855], [6.094, 5.361, 18.886], [9.364, 2.497, 17.908], [7.912, 7.936, 16.641], [6.46, 2.512, 18.216], [9.658, 1.245, 22.468], [0.907, 6.538, 20.511], [1.046, 8.21, 16.869], [2.83, 8.234, 9.918], [6.594, 1.435, 15.659], [5.475, 0.833, 14.231], [9.651, 0.051, 18.862], [1.033, 10.345, 14.693], [6.366, 3.293, 15.445], [8.891, 5.41, 11.771], [6.211, 3.768, 13.821], [6.018, 6.709, 10.068], [3.958, 1.008, 15.163], [7.15, 7.181, 14.342], [8.625, 1.756, 12.463], [9.952, 4.312, 14.926], [10.035, 8.821, 14.859]]}, "structure_after_r2SCAN": {"cell_angstrom": [10.5, 10.5, 28.0], "elements": "O O O O Si O O Si O O O Si O O Si O O Si O O O O O O O O O O Si O Si O Si O O Si O Si O O O O Si O Si O O Si O O Si Si Si O O Si O O O O O Si Si O Si Si O Si Si Si O O O O O O O O O O Hf Hf Hf Hf Hf O Hf O O Hf Hf O O O O O O O O Hf O O O Hf Hf O Hf O O Hf Hf O Hf O O Hf O O O O O O Hf O O Hf Hf Hf O O Hf Hf Hf O Hf O O O O O O O O O Li Li O O Li O O Al Li Al Li Li O O", "tags": "01000010101100001000110010110110011101110110101010101000111111100011011021212121222121112212122222112212122111122221211112211211211122221111122111111111111111", "positions_angstrom": [[1.927, 1.31, 7.869], [6.466, 8.785, 14.646], [3.949, 4.829, 6.098], [0.362, 1.265, 5.748], [1.901, 1.433, 6.236], [4.692, 8.739, 5.613], [6.806, 5.389, 13.319], [2.369, 4.428, 6.227], [1.482, 1.236, 12.191], [0.579, 6.617, 7.671], [2.244, 4.735, 14.43], [7.484, 4.728, 12.004], [9.398, 4.539, 7.448], [5.057, 4.369, 8.298], [8.849, 8.543, 6.293], [2.846, 0.21, 5.721], [3.039, 10.053, 15.061], [0.757, 1.27, 8.985], [10.086, 7.746, 5.572], [2.122, 8.178, 6.092], [8.102, -0.058, 16.569], [8.129, 9.247, 10.317], [7.41, 8.107, 5.66], [7.438, 3.297, 8.674], [5.294, 2.688, 10.276], [5.612, 6.641, 6.907], [1.02, 8.914, 12.527], [5.064, 10.431, 9.888], [5.364, 5.053, 6.867], [0.68, 3.833, 12.447], [4.328, 2.715, 11.601], [6.166, 9.104, 7.732], [8.04, 3.655, 7.197], [2.886, 3.274, 11.132], [10.504, 5.085, 9.757], [8.823, 8.101, 9.437], [9.86, 1.13, 8.18], [10.482, 7.976, 13.38], [7.512, 10.333, 12.675], [0.681, 2.498, 10.049], [2.357, 2.89, 5.674], [8.999, 8.121, 12.602], [8.656, 9.538, 11.859], [6.804, 4.389, 6.386], [1.414, 2.734, 11.516], [1.598, 4.3, 7.683], [10.188, 7.584, 10.242], [5.981, 8.136, 6.424], [5.152, 9.289, 12.339], [1.528, 5.65, 5.473], [4.288, 10.232, 11.324], [9.491, 1.085, 6.593], [6.086, 3.787, 9.455], [8.904, 10.156, 6.142], [3.611, 9.394, 7.919], [0.962, 7.053, 6.154], [4.185, 1.171, 12.008], [0.883, 10.405, 9.86], [9.859, 0.091, 11.824], [2.792, 9.666, 11.137], [6.553, 4.881, 10.617], [6.148, 9.855, 13.494], [9.484, 6.101, 10.469], [8.875, 8.168, 7.867], [4.966, 9.235, 8.81], [0.256, 5.11, 8.187], [8.101, 6.632, 9.678], [0.772, 4.806, 13.816], [3.306, 9.262, 6.32], [1.142, 10.247, 11.506], [4.76, 7.877, 9.645], [8.444, 2.309, 6.373], [2.927, 6.314, 22.303], [2.94, 7.868, 18.579], [2.923, 1.065, 22.306], [5.091, 0.336, 16.554], [6.425, 8.754, 22.362], [1.459, 2.936, 17.184], [4.672, 1.104, 20.352], [8.135, 4.941, 16.851], [9.926, 4.943, 20.832], [4.676, 2.358, 21.936], [1.176, 7.606, 21.934], [10.12, 4.133, 16.859], [8.174, 7.607, 21.933], [0.865, 0.077, 16.578], [1.266, 6.629, 18.267], [9.88, 7.672, 18.33], [8.174, 1.107, 20.351], [1.176, 2.356, 21.934], [0.962, 1.272, 18.113], [2.926, 8.755, 22.365], [0.401, 6.407, 13.399], [1.177, 3.828, 20.546], [1.171, 1.106, 20.35], [2.926, 3.506, 22.363], [9.924, 6.311, 22.304], [8.173, 6.356, 20.349], [1.191, 5.39, 16.719], [2.853, 9.25, 16.902], [6.424, 6.313, 22.304], [9.926, 3.502, 22.357], [2.946, 5.3, 18.691], [2.928, 10.193, 20.837], [9.895, 8.992, 16.771], [6.425, 1.064, 22.306], [6.425, 4.943, 20.833], [7.553, 3.179, 12.478], [9.968, 5.164, 18.691], [8.168, 6.493, 18.188], [4.86, 1.318, 18.274], [8.175, 9.08, 20.546], [6.425, 10.193, 20.836], [9.926, 8.751, 22.357], [6.426, 3.505, 22.36], [8.19, 1.021, 18.27], [4.673, 6.354, 20.347], [4.574, 8.174, 16.714], [4.674, 5.348, 16.541], [4.352, 3.063, 17.627], [6.436, 7.657, 18.332], [4.675, 3.828, 20.546], [4.675, 7.605, 21.934], [2.923, 0.294, 18.415], [4.858, 3.548, 12.825], [8.176, 2.358, 21.934], [6.443, 9.012, 16.801], [6.182, 4.039, 17.066], [4.675, 9.078, 20.547], [3.476, 2.445, 15.239], [2.936, 4.051, 16.236], [4.559, 6.638, 18.218], [9.927, 10.193, 20.834], [1.179, 9.079, 20.547], [2.926, 4.942, 20.834], [8.175, 3.829, 20.545], [6.432, -0.163, 18.688], [6.353, 5.205, 18.737], [9.62, 2.329, 17.761], [8.143, 7.794, 16.497], [6.71, 2.354, 18.086], [9.926, 1.061, 22.306], [1.174, 6.354, 20.349], [1.273, 8.072, 16.737], [2.943, 8.014, 10.161], [6.849, 1.276, 15.517], [5.655, 0.75, 14.119], [9.903, -0.125, 18.687], [1.239, 10.262, 14.618], [6.582, 3.118, 15.327], [8.942, 5.373, 11.764], [6.285, 3.661, 13.748], [6.076, 6.734, 10.123], [4.153, 0.892, 15.052], [7.292, 7.036, 14.383], [8.618, 1.652, 12.351], [10.15, 4.211, 14.836], [10.257, 8.764, 14.76]]}, "run_times": ["melt and quench of 2 cells with the learned potential PET-MAD, 64 runs (158 atoms): 1,994 to 8,509 s each on 4 vCPUs (AMD EPYC, Intel Xeon).", "r²SCAN relaxation, 126 runs (158 atoms): 89 to 1,089 s each on 16 vCPUs (AMD EPYC, Intel Xeon).", "HSE06 single point, 4 runs (158 atoms): 384 to 628 s each on 16 vCPUs (AMD EPYC, Intel Xeon)."]}